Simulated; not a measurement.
{"formula": "Ag6Au5Ga", "space_group": "C2/m", "property": "relaxed structure and formation energy", "method": {"name": "r²SCAN", "program": "dft", "known_error": "On alloys and other crystals with few anions or none in our tests, it missed measured formation enthalpies by 0.05 eV per atom and volumes by 1.5% on average. Its competing phases and elements may have used any of our builds. Put on one zero, their energies agreed within 0.13 meV per atom in nine of ten, but about one magnetic run in fifty ended in another state."}, "notes": ["A learned potential took the relaxation's first steps, and DFT finished it. No distortion of lower symmetry was looked for, except any that an order of spins or orbitals brings, so the crystal may be unstable against one.", "The values with spin–orbit coupling rest on a further run, with no atom moved. All the others leave it out.", "The hull is built from a list of measured and predicted phases of these elements, in the same method. Most of those were relaxed by a learned potential and then loosely by DFT, which in a few left the potential's cell as it was.", "In our tests the cohesive energies of 22 transition metals missed by 0.4 eV per atom on average, and a compound carries its elements' errors in proportion.", "The states at the Fermi level are averaged over about 0.1 eV.", "A label such as Ag1 counts that element's sites, in the structure's order.", "The formation energy is relative to fcc Ag, fcc Au and α-Ga.", "Our list of phases has no other structure of this formula, so none was compared."], "values": {"formation_energy_eV_per_atom": -0.053, "energy_above_hull_meV_per_atom": 43, "cohesive_energy_eV_per_atom": 3.15, "band_gap_eV": 0.0, "states_at_fermi_level_per_eV_per_atom": 0.27, "unenhanced_sommerfeld_coefficient_mJ_per_K2_per_mol_of_atoms": 0.63, "density_g_per_cm3": 13.66, "volume_Å3_per_atom": 17.24, "magnetic_order": "none", "formation_energy_with_spin_orbit_eV_per_atom": -0.053, "band_gap_with_spin_orbit_eV": 0.0, "states_at_fermi_level_with_spin_orbit_per_eV_per_atom": 0.27, "dimensions_of_bonding": 3, "is_polar": false, "nearest_neighbours_Å": {"Au–Au": 2.83, "Au–Ga": 2.84, "Ag–Ag": 2.86}, "neighbours": {"Ag1": "6 Ag (2 at 2.87, 2 at 2.90 and 2 at 2.92 Å), 1 Ga at 2.88 Å and 5 Au (2 at 2.91 and 3 at 2.92 Å) [cuboctahedron]", "Ag2": "6 Ag at 2.86 to 2.93 Å, 5 Au (2 at 2.89, 2 at 2.91 and 1 at 2.93 Å) and 1 Ga at 2.90 Å [cuboctahedron]", "Au1": "6 Au (2 at 2.91 and 4 at 2.92 Å) and 6 Ag (4 at 2.91 and 2 at 2.92 Å) [cuboctahedron]", "Au2": "4 Au (1 at 2.83, 2 at 2.89 and 1 at 2.91 Å), 6 Ag (2 at 2.89, 2 at 2.91 and 2 at 2.93 Å) and 2 Ga at 2.89 Å [cuboctahedron]", "Au3": "1 Ga at 2.84 Å, 5 Au (2 at 2.89, 2 at 2.92 and 1 at 2.97 Å) and 6 Ag (2 at 2.89, 2 at 2.91 and 2 at 2.92 Å) [cuboctahedron]", "Ga": "6 Au (2 at 2.84 and 4 at 2.89 Å) and 6 Ag (2 at 2.88 and 4 at 2.90 Å) [cuboctahedron]"}, "lowest_mixture_of_other_formulas": [{"formula": "Ag4Au3", "space_group": "Immm", "share_of_atoms": 0.7, "formation_energy_eV_per_atom": -0.074, "structure_is_from": "Alexandria"}, {"formula": "AuGa", "space_group": "Pnma", "share_of_atoms": 0.167, "formation_energy_eV_per_atom": -0.219, "structure_is_from": "the Materials Project"}, {"formula": "Ag3Au", "space_group": "Pm-3m", "share_of_atoms": 0.133, "formation_energy_eV_per_atom": -0.059, "structure_is_from": "the Materials Project"}], "energy_above_that_mixture_meV_per_atom": 43}, "structure": {"cell": {"a": 9.644, "b": 8.648, "c": 5.029, "beta": 99.5}, "sites": [["Ag", "4i", 0.2496, 0, 0.742], ["Ag", "8j", 0.2492, 0.3349, 0.7516], ["Au", "2a", 0, 0, 0], ["Au", "4g", 0, 0.3361, 0], ["Au", "4h", 0, 0.1715, 0.5], ["Ga", "2d", 0, 0.5, 0.5]], "relaxed_in": "r²SCAN", "before_relaxation": {"source": "a calculated one from the Alexandria database", "space_group": "C2/m", "cell": {"a": 9.761, "b": 8.823, "c": 5.047, "beta": 100.53}, "sites": [["Ag", "4i", 0.2496, 0, 0.7422], ["Ag", "8j", 0.249, 0.3349, 0.752], ["Au", "2a", 0, 0, 0], ["Au", "4g", 0, 0.3357, 0], ["Au", "4h", 0, 0.1699, 0.5], ["Ga", "2d", 0, 0.5, 0.5]]}}, "notes_on_the_results": {"notes": ["No lower state came from starting with parallel spins."]}, "run_times": {"relaxation_and_ground_state": ["The learned potential PET-MAD, first guess at the structure, which DFT may not use (12 atoms): 12 s on 4 vCPUs (AMD EPYC).", "r²SCAN single point, 2 runs (12 atoms): 25 s (144 k-points, light settings) and 29 s (48 k-points, spin-polarised) on 4 vCPUs (Intel Xeon).", "r²SCAN single point, 3 runs (12 atoms): from 17 s (144 k-points, spin-polarised, light settings) to 31 s (500 k-points) on 16 vCPUs (Intel Xeon), summing to 66 s.", "r²SCAN relaxation, 2 runs (12 atoms): 19 s (196 k-points, 4 steps) and 35 s (500 k-points, 5 steps) on 16 vCPUs (Intel Xeon).", "r²SCAN single point with band energies (12 atoms, 216 k-points, bands at 326 k-points): 57 s on 16 vCPUs (Intel Xeon).", "r²SCAN single point with density of states (12 atoms, 90 k-points, 720-point k-mesh for the density of states): 11 s on 16 vCPUs (AMD EPYC).", "r²SCAN+SOC single point with density of states (12 atoms, 90 k-points, 720-point k-mesh for the density of states): 2.4 min on 16 vCPUs (Intel Xeon).", "Together these used 93 vCPU-minutes."]}}